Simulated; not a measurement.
{"formula": "MgTiIn2", "space_group": "P4/mmm", "property": "Raman spectrum", "method": {"name": "harmonic modes at Γ, from force constants by displacements in r²SCAN", "program": "The DFT code, with our own scripts for the modes and their symmetries", "known_error": "In our tests on 8 metals, half of 23 measured Raman lines were met within 2.1%, but three were 13 to 15% off."}, "notes": ["Scattering by magnons is left out.", "The k-points can move a metal's low modes far: in our tests a denser mesh raised one by half in one metal, and made a large imaginary one real in another.", "The remaining notes are on the crystal's structure and ground state.", "r²SCAN can give a metal moments that are too large, or that the real one lacks, and can choose the wrong order."], "structure": {"cell": {"a": 4.393, "c": 4.206}, "sites": [["Mg", "1a", 0, 0, 0], ["Ti", "1c", 0.5, 0.5, 0], ["In", "2e", 0, 0.5, 0.5]], "relaxed_in": "r²SCAN", "starting_structure": "a calculated one from the Alexandria database"}, "values": {"lines_allowed_by_symmetry": 0, "strongest_line_cm-1": null, "strongest_line_percent_of_area": null, "strongest_line_efficiency_1e-9_per_cm_per_sr": 0, "total_efficiency_1e-9_per_cm_per_sr": 0, "lines": [], "optical_modes_by_where_symmetry_allows_them": {"infrared": "2A2u + 3Eu", "neither Raman nor infrared": "B2u"}}, "ground_state": {"method": "r²SCAN", "program": "dft", "energy_above_hull_meV_per_atom": 0, "magnetic_order": "antiferromagnetic"}, "notes_on_the_results": {"notes": ["There is no first-order Raman line. Weaker scattering by pairs of phonons isn't calculated.", "A separate calculation of its harmonic spectrum, by frozen waves, found no imaginary mode at its own wavevectors."]}, "run_times": {"this_property": ["r²SCAN finite-difference Γ-point phonons with their ground state (8 atoms, 512 k-points, spin-polarised): 2.2 min on 16 vCPUs (AMD EPYC)."]}}